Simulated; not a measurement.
{"material": "amorphous SiO₂/largely crystalline HfO₂ with an oxide layer of 50% Ca and 50% Dy", "family": "dipole layers between amorphous silica and largely crystalline hafnia", "design": {"dopant": "Ca", "codopant": "Dy", "share": 50}, "added_cations_1e14_per_cm2": {"Ca": 3.63, "Dy": 3.63}, "method": "Learned potentials made this structure. NEP89 quenched the two films, and PET-MAD relaxed them, and then, with every mass set to 25 u, melted the middle of the stack at 5000 K, held it at 3200 K for 4.5 ps, cooled it to 1400 K in 9 ps and then to 100 K, and relaxed it. r²SCAN in our DFT code at 500 eV (PAW, Γ point, dipole correction) then relaxed it for up to 12 steps, towards 0.12 eV/Å. Atoms tagged 0 stayed where the potentials put them, and those tagged 2 moved as one body. The undoped stacks' and crystalline oxides' values were calculated beforehand in our DFT code, with the same PAW files. A threshold shift is the vacuum step of a blank, which is the same stack with a layer of HfO₂, less this stack's. The learned potential is poor for open 4f shells, so it melted Y in place of Dy, and only the DFT relaxation tells the two apart. There Dy is trivalent, with its 4f electrons held in the core, so their levels are left out of the gap.", "check_against_measurements": "This method missed its check: for six elements, differences between mean shifts were 0.32 V off, where 0.25 was allowed and predicting no change gives 0.44. That supports a large change's direction, and not its size. The other quantities are unchecked. No measured shift was compared for Ca. Measured with Dy alone, in other stacks: about −0.25 V from a 1 nm cap, of which an unknown share reached the interface (Van Elshocht et al., Journal of Vacuum Science and Technology B 27, 209, 2009).", "limits": "There is no silicon channel, gate metal or fixed charge, and the layer was put at the interface by hand. The potentials have no explicit long-range electrostatics. PET-MAD's energies favour large dipoles more than r²SCAN's do, so it probably exaggerates differences between layers. The slab's free faces can set its gap. The melt's height is fixed by an assumed volume for each oxide, which the added thickness mostly repeats.", "note": "This is one small glass. Its step scatters from glass to glass by 0.6 to 1.2 V, depending on the layer, so only the mean of many is a prediction. A state's shares are as our DFT code divides it among the atoms, and another division would give other shares.", "caution": "Some of these results are doubtful; see the notes after them.", "zero_of_the_shifts": "The blank only adds HfO₂ to HfO₂, which should shift nothing, yet its vacuum step lies 0.26 ± 0.05 V from that of the stack with no layer, for an unknown cause. So the zero of these shifts is unsure by about that much, and those from the blank were mostly more negative than the measured ones.", "threshold_shift_of_all_cells_V": {"mean": -0.68, "standard_error": 0.082, "cells": 128, "mean_from_the_stack_with_no_layer": -0.415}, "r2SCAN": {"vacuum_step_hafnia_less_silica_eV": -0.363, "slab_gap_eV": 4.379, "highest_filled_state_shares": {"O": 0.96, "Si": 0.0, "Hf": 0.04, "Ca": 0.0, "Dy": 0.0}, "lowest_empty_state_shares": {"O": 0.66, "Si": 0.15, "Hf": 0.05, "Ca": 0.08, "Dy": 0.06}, "threshold_shift_V": -0.371, "largest_force_left_eV_per_angstrom": 0.044, "dopants": {"Ca": {"effective_coordination_number": 4.67, "oxygen_bond_angstrom": 2.345, "share_of_its_oxygens_on_Si": 0.88, "share_of_its_oxygens_on_Hf": 0.12}, "Dy": {"effective_coordination_number": 5.37, "oxygen_bond_angstrom": 2.252, "share_of_its_oxygens_on_Si": 0.42, "share_of_its_oxygens_on_Hf": 0.63}}, "Si_O_Si_bridges": 40, "oxygens_on_one_Si": 16, "O_O_bonds": 0}, "structure_from_the_learned_potentials": {"cell_angstrom": [10.5, 10.5, 29.0], "elements": "O O Si O O O O O O O Si O O O Si Si O O Si Si O O Si Si O O Si O Si Si O Si Si Si Si Si O Si Si O Si O Si O O O O O Si O O O O O O Si O O O O O O O Si O O Si O O O O O O Hf Hf Hf O O O Hf O O O O O Hf O O O Hf Hf Hf O O O Hf O O O O O Hf O O O O O O O Hf O O O O Hf O Hf O O Hf Hf O O O Hf O O O O O Hf O Hf Hf Hf Hf O Hf O O O Hf O Hf Ca Ca O O O O O Ca Dy Ca O Dy Dy O O Dy O O", "tags": "101000101101001011110110100000111000111111111010111100001000001000010111221122212111221111121222212112122121221211111212211122222221111211122221111111111111111111", "positions_angstrom": [[8.634, 8.857, 10.142], [10.096, 2.97, 6.172], [2.21, 0.31, 11.309], [10.276, 7.886, 8.295], [8.275, 9.634, 7.651], [0.673, 5.413, 7.413], [8.391, 4.838, 10.489], [6.567, 9.819, 5.507], [1.227, 6.269, 9.836], [5.831, 10.178, 10.934], [7.968, 6.648, 6.521], [6.57, 3.064, 13.55], [10.433, 0.871, 7.716], [6.603, 4.826, 8.513], [6.493, 7.125, 12.054], [10.237, 1.318, 6.161], [4.483, 4.797, 13.629], [1.184, 0.192, 12.518], [5.131, 9.533, 16.177], [1.546, 4.937, 10.801], [8.426, 7.992, 5.665], [3.055, 1.658, 11.034], [5.853, 4.388, 12.918], [3.906, 7.888, 8.071], [1.852, 5.63, 12.189], [9.047, 0.356, 5.537], [1.273, 0.52, 8.547], [5.052, 3.951, 6.691], [8.095, 9.594, 6.039], [8.754, 8.41, 8.603], [5.952, 4.157, 11.219], [4.704, 9.104, 10.993], [3.032, 2.619, 9.693], [2.573, 0.771, 6.007], [4.541, 2.48, 7.142], [5.128, 10.182, 6.172], [3.286, 9.645, 11.648], [10.306, 0.241, 13.433], [8.946, 8.787, 11.74], [9.055, 10.329, 12.371], [6.842, 5.062, 10.123], [5.006, 7.852, 12.112], [9.665, 5.194, 16.246], [2.807, 4.152, 10.116], [8.503, 4.013, 16.314], [2.347, 10.496, 7.443], [5.527, 8.318, 15.162], [4.578, 6.407, 7.922], [9.375, 3.561, 10.173], [0.288, 3.939, 10.91], [6.575, 6.627, 10.52], [8.736, 2.21, 10.638], [7.896, 7.128, 8.09], [5.435, 1.147, 6.854], [3.135, 2.264, 6.346], [9.962, 4.317, 7.134], [7.597, 8.223, 12.516], [4.354, 2.448, 8.748], [2.32, 7.533, 7.832], [6.473, 6.124, 6.164], [8.878, 5.3, 6.411], [1.109, 0.936, 5.326], [4.125, 8.398, 9.613], [0.96, 6.769, 8.307], [9.624, 3.639, 8.581], [4.681, 8.892, 7.057], [5.628, 5.337, 7.314], [1.745, 2.048, 8.914], [3.78, 10.468, 5.248], [10.154, 7.826, 12.095], [9.35, 6.619, 15.561], [1.373, 10.235, 9.97], [5.688, 5.67, 21.742], [6.943, 2.168, 23.323], [8.346, 3.879, 18.499], [5.777, 2.069, 19.565], [8.411, 5.672, 21.928], [5.689, 2.168, 21.741], [5.651, 0.419, 23.698], [3.274, 7.33, 18.258], [5.649, 7.425, 23.697], [3.652, 10.24, 15.964], [1.799, 3.932, 19.997], [2.076, 5.626, 18.126], [0.396, 3.92, 23.689], [9.528, 7.42, 22.216], [4.593, 5.589, 18.143], [4.547, 0.377, 20.082], [4.346, 2.193, 18.029], [2.828, 0.777, 17.679], [0.021, 2.239, 15.983], [6.945, 9.167, 23.323], [10.096, 8.964, 18.082], [3.164, 2.171, 21.937], [5.692, 9.165, 21.74], [9.526, 3.92, 22.215], [0.397, 0.42, 23.69], [9.755, 7.264, 20.066], [8.413, 9.169, 21.929], [4.485, 3.863, 20.109], [9.899, 5.548, 17.886], [4.275, 7.423, 22.227], [1.278, 0.71, 16.316], [8.093, 7.418, 23.746], [2.838, 3.92, 23.749], [4.529, 7.454, 20.025], [5.65, 3.922, 23.698], [2.276, 9.207, 18.011], [8.091, 3.92, 23.742], [1.688, 9.169, 23.323], [9.732, 3.985, 20.06], [0.396, 7.42, 23.69], [6.936, 3.873, 19.922], [9.813, 2.342, 18.055], [5.943, 5.728, 19.631], [8.807, 1.159, 16.02], [0.616, 2.254, 19.618], [0.439, 5.664, 21.733], [7.066, 7.584, 19.763], [1.689, 5.668, 23.322], [6.945, 5.67, 23.323], [1.798, 7.447, 19.788], [7.004, 0.335, 19.551], [10.256, 9.553, 14.532], [9.526, 0.421, 22.217], [3.161, 9.173, 21.937], [2.837, 0.421, 23.752], [3.162, 5.672, 21.936], [0.436, 2.168, 21.735], [8.092, 0.419, 23.745], [4.277, 0.421, 22.228], [9.879, 0.439, 20.041], [8.565, 7.396, 18.395], [0.837, 9.274, 19.587], [5.805, 9.23, 19.623], [4.278, 3.922, 22.226], [1.842, 0.637, 19.479], [3.23, 3.996, 18.536], [1.839, 2.646, 17.765], [0.438, 9.165, 21.735], [8.409, 2.169, 21.929], [1.69, 2.17, 23.322], [2.836, 7.42, 23.75], [0.694, 5.701, 19.635], [1.806, 7.832, 11.608], [0.337, 6.24, 13.734], [4.96, 8.975, 17.765], [7.082, 2.349, 17.918], [2.111, 7.769, 13.88], [10.299, 1.742, 14.014], [6.23, 0.211, 15.919], [7.977, 8.73, 15.158], [4.009, 6.852, 14.38], [7.056, 1.438, 11.646], [6.669, 5.878, 13.07], [8.614, 0.289, 18.088], [1.664, 9.012, 15.7], [3.062, 7.313, 16.273], [7.687, 8.834, 17.386], [7.001, 2.24, 15.694], [7.407, 5.688, 18.177], [0.364, 4.354, 15.53]]}, "structure_after_r2SCAN": {"cell_angstrom": [10.5, 10.5, 29.0], "elements": "O O Si O O O O O O O Si O O O Si Si O O Si Si O O Si Si O O Si O Si Si O Si Si Si Si Si O Si Si O Si O Si O O O O O Si O O O O O O Si O O O O O O O Si O O Si O O O O O O Hf Hf Hf O O O Hf O O O O O Hf O O O Hf Hf Hf O O O Hf O O O O O Hf O O O O O O O Hf O O O O Hf O Hf O O Hf Hf O O O Hf O O O O O Hf O Hf Hf Hf Hf O Hf O O O Hf O Hf Ca Ca O O O O O Ca Dy Ca O Dy Dy O O Dy O O", "tags": "101000101101001011110110100000111000111111111010111100001000001000010111221122212111221111121222212112122121221211111212211122222221111211122221111111111111111111", "positions_angstrom": [[8.522, 8.857, 10.106], [10.096, 2.97, 6.172], [2.179, 0.312, 11.313], [10.276, 7.886, 8.295], [8.275, 9.634, 7.651], [0.673, 5.413, 7.413], [8.372, 4.809, 10.501], [6.567, 9.819, 5.507], [1.22, 6.265, 9.824], [5.818, 10.146, 10.924], [7.968, 6.648, 6.521], [6.483, 2.981, 13.359], [10.433, 0.871, 7.716], [6.603, 4.826, 8.513], [6.405, 7.08, 12.025], [10.237, 1.318, 6.161], [4.358, 4.663, 13.491], [1.108, 0.114, 12.471], [4.896, 9.431, 15.902], [1.579, 4.954, 10.793], [8.426, 7.992, 5.665], [3.01, 1.672, 11.043], [5.745, 4.318, 12.799], [3.906, 7.888, 8.071], [1.925, 5.677, 12.156], [9.047, 0.356, 5.537], [1.273, 0.52, 8.547], [5.052, 3.951, 6.691], [8.095, 9.594, 6.039], [8.754, 8.41, 8.603], [5.88, 4.138, 11.107], [4.668, 9.1, 10.981], [3.027, 2.616, 9.691], [2.573, 0.771, 6.007], [4.541, 2.48, 7.142], [5.128, 10.182, 6.172], [3.268, 9.662, 11.64], [10.171, 0.209, 13.304], [8.842, 8.739, 11.687], [8.952, 10.302, 12.222], [6.832, 5.054, 10.108], [4.925, 7.805, 12.038], [9.39, 5.126, 15.972], [2.812, 4.156, 10.087], [8.236, 3.949, 16.038], [2.347, 10.496, 7.443], [5.282, 8.207, 14.901], [4.578, 6.407, 7.922], [9.394, 3.563, 10.18], [0.294, 3.989, 10.923], [6.566, 6.617, 10.49], [8.808, 2.186, 10.625], [7.896, 7.128, 8.09], [5.435, 1.147, 6.854], [3.135, 2.264, 6.346], [9.962, 4.317, 7.134], [7.511, 8.175, 12.496], [4.354, 2.448, 8.748], [2.32, 7.533, 7.832], [6.473, 6.124, 6.164], [8.878, 5.3, 6.411], [1.109, 0.936, 5.326], [4.084, 8.421, 9.595], [0.96, 6.769, 8.307], [9.624, 3.639, 8.581], [4.681, 8.892, 7.057], [5.628, 5.337, 7.314], [1.744, 2.051, 8.901], [3.78, 10.468, 5.248], [10.04, 7.749, 11.962], [9.1, 6.556, 15.286], [1.375, 10.224, 9.954], [5.411, 5.583, 21.435], [6.666, 2.081, 23.017], [8.084, 3.8, 18.224], [5.515, 1.978, 19.272], [8.134, 5.585, 21.622], [5.412, 2.082, 21.435], [5.374, 0.332, 23.392], [3.015, 7.244, 18.003], [5.372, 7.338, 23.391], [3.422, 10.148, 15.7], [1.544, 3.842, 19.698], [1.809, 5.544, 17.847], [0.119, 3.834, 23.383], [9.25, 7.334, 21.91], [4.338, 5.498, 17.841], [4.272, 0.289, 19.751], [4.105, 2.124, 17.723], [2.607, 0.698, 17.409], [-0.161, 2.193, 15.779], [6.668, 9.08, 23.017], [9.862, 8.87, 17.773], [2.886, 2.084, 21.631], [5.414, 9.078, 21.433], [9.248, 3.833, 21.909], [0.12, 0.333, 23.384], [9.496, 7.186, 19.766], [8.136, 9.082, 21.623], [4.222, 3.783, 19.802], [9.63, 5.475, 17.603], [3.998, 7.336, 21.921], [1.052, 0.619, 16.067], [7.815, 7.332, 23.44], [2.56, 3.834, 23.443], [4.269, 7.363, 19.729], [5.372, 3.836, 23.392], [2.057, 9.13, 17.766], [7.813, 3.834, 23.435], [1.411, 9.082, 23.017], [9.47, 3.905, 19.764], [0.118, 7.333, 23.384], [6.677, 3.788, 19.637], [9.559, 2.269, 17.778], [5.676, 5.637, 19.336], [8.599, 1.092, 15.742], [0.361, 2.177, 19.335], [0.162, 5.578, 21.427], [6.807, 7.49, 19.492], [1.412, 5.581, 23.015], [6.667, 5.584, 23.016], [1.532, 7.364, 19.51], [6.744, 0.249, 19.272], [10.044, 9.496, 14.359], [9.249, 0.334, 21.911], [2.884, 9.086, 21.631], [2.559, 0.334, 23.446], [2.884, 5.585, 21.629], [0.158, 2.081, 21.429], [7.815, 0.332, 23.438], [4.0, 0.334, 21.922], [9.62, 0.352, 19.731], [8.297, 7.307, 18.127], [0.578, 9.195, 19.291], [5.564, 9.142, 19.328], [4.0, 3.836, 21.92], [1.58, 0.575, 19.181], [2.969, 3.919, 18.232], [1.582, 2.582, 17.435], [0.161, 9.079, 21.429], [8.132, 2.083, 21.623], [1.413, 2.083, 23.015], [2.558, 7.334, 23.444], [0.434, 5.619, 19.348], [1.694, 7.906, 11.505], [0.196, 6.173, 13.563], [4.717, 8.867, 17.478], [6.853, 2.242, 17.656], [1.917, 7.79, 13.686], [10.158, 1.727, 13.807], [6.014, 0.09, 15.642], [7.763, 8.684, 14.951], [3.764, 6.743, 14.158], [7.069, 1.412, 11.546], [6.548, 5.806, 13.002], [8.364, 0.21, 17.813], [1.429, 8.938, 15.502], [2.802, 7.194, 16.022], [7.415, 8.765, 17.158], [6.781, 2.126, 15.458], [7.141, 5.603, 17.897], [0.117, 4.31, 15.279]]}, "notes_on_the_results": {"known_limit": "Where our DFT code holds a lanthanide's 4f shell in the core, it uses pslibrary's PAW files with an added f projector. That projector was set by agreement with VASP, so a repeat in VASP isn't wholly independent. "}, "run_times": ["melt and quench of 2 cells with the learned potential PET-MAD, 64 runs (162 atoms): 2,986 to 5,353 s each on 4 vCPUs (AMD EPYC, Intel Xeon).", "r²SCAN relaxation in our DFT code, 128 runs (162 atoms): 137 to 1,012 s each on 16 vCPUs (AMD EPYC, Intel Xeon).", "HSE06 single point in our DFT code, 4 runs (162 atoms): 480 to 729 s each on 16 vCPUs (AMD EPYC)."]}